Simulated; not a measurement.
{"series": "Sc in place of Si at the dislocations of 3C-SiC", "what_changes": "the dislocation", "about": "These values are gathered from the members' own records, and the series may have further members that aren't given here. A pair of members is compared in the methods that have both. The methods disagree on it if two put it in opposite orders, each by more than any stated margin, and it's otherwise too close to tell if one is within that margin. Signs are counted likewise. A percentage is null where the mean size is within the margin. Agreement between methods doesn't show that they're right.", "quantities": [{"quantity": "the binding energy at the best place found, with the Fermi level at mid-gap unless a note says otherwise, in eV (positive for attraction)", "methods_and_checks": ["Plane-wave PAW DFT, on periodic arrays of dislocations 1 to 4 nm apart. r²SCAN relaxed the structures, and the other methods are single points. This kind of calculation missed its small check against measurements. In Si, r²SCAN binds neutral O 44% and neutral B 90% more strongly than measured, and neutral Au 53% more weakly, though measurements average over sites. A weaker check of sites, mostly against images of nitride alloys, passed with 9 of 10: in eight cases in GaN, AlN and diamond (four from one experiment) r²SCAN puts the solute on the observed side of the core, as its size alone would, and in GaN it picks the dislocation that gathers more Al, but not the one that gathers more Mg. Binding energies in other hosts, and the charge levels, are unchecked."], "members": [{"member": "90° Shockley partial (C core; double period)", "note": "Its charge is 0 at the core and −1 in the perfect crystal.", "r²SCAN": 1.49, "HSE06": 1.57, "dielectric-dependent r²SCAN hybrid": 1.56}, {"member": "90° Shockley partial (Si core; double period)", "note": "Its charge is +1 at the core and −1 in the perfect crystal.", "r²SCAN": 2.34, "HSE06": 2.52, "dielectric-dependent r²SCAN hybrid": 2.41}, {"member": "30° Shockley partial (C core)", "note": "Its charge is −1 at the core and −1 in the perfect crystal.", "r²SCAN": 1.23, "HSE06": 1.23, "dielectric-dependent r²SCAN hybrid": 1.27}, {"member": "30° Shockley partial (Si core)", "note": "Its charge is +1 at the core and −1 in the perfect crystal.", "r²SCAN": 1.54, "HSE06": 1.79, "dielectric-dependent r²SCAN hybrid": 1.67}, {"member": "Lomer edge dislocation (C core)", "note": "Its charge is −1 at the core and −1 in the perfect crystal. Its record lists doubts.", "r²SCAN": 2.72, "HSE06": 2.74, "dielectric-dependent r²SCAN hybrid": 2.81}, {"member": "Lomer edge dislocation (Si core)", "note": "Its charge is −1 at the core and −1 in the perfect crystal. Its record lists doubts.", "r²SCAN": 2.2, "HSE06": 2.22, "dielectric-dependent r²SCAN hybrid": 2.26}, {"member": "perfect screw dislocation (glide set)", "note": "Its charge is 0 at the core and −1 in the perfect crystal.", "r²SCAN": 1.82, "HSE06": 1.87, "dielectric-dependent r²SCAN hybrid": 1.9}], "agreement": {"margin": 0.03, "all methods": {"on_each_member's_sign": {"agree": 7, "disagree": 0}, "on_each_pair's_order": {"agree": 21, "disagree": 0}}, "HSE06 against r²SCAN": {"on_each_member's_sign": {"agree": 7, "disagree": 0}, "on_each_pair's_order": {"agree": 21, "disagree": 0}, "mean_difference": 0.0857, "mean_absolute_difference_as_percent_of_the_mean_size": 4.5, "mean_absolute_difference_in_changes_between_members_as_percent_of_their_mean_size": 16.5}, "dielectric-dependent r²SCAN hybrid against r²SCAN": {"on_each_member's_sign": {"agree": 7, "disagree": 0}, "on_each_pair's_order": {"agree": 21, "disagree": 0}, "mean_difference": 0.0771, "mean_absolute_difference_as_percent_of_the_mean_size": 4.0, "mean_absolute_difference_in_changes_between_members_as_percent_of_their_mean_size": 5.0}}}]}